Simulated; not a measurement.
{"formula": "CdIn2Se4", "space_group": "P-42m", "property": "Bader charges", "method": {"name": "r²SCAN+rVV10, with Bader's analysis of the density", "program": "our DFT code", "known_error": "In our tests on over 100 crystals, our DFT code's and VASP's mean charges of an element differed by 0.01 e in the median, and by about 0.3 e at most, in perchlorates, where our DFT code's match a calculation with all the electrons."}, "notes": ["A Bader charge is not an oxidation state: in a salt it's usually smaller, and in an alloy it also counts how the atoms share the space.", "Our own script averages the atoms' charges, and gives any maximum of the density on a bond between two like atoms of a non-metal or metalloid to those atoms.", "The remaining notes are on the crystal's structure and ground state.", "The gap in r²SCAN+rVV10 is typically 20 to 30% too narrow, by our tests."], "structure": {"cell": {"a": 5.797, "c": 5.953}, "sites": [["Cd", "1a", 0, 0, 0], ["In", "2f", 0.5, 0, 0.5], ["Se", "4n", 0.2747, 0.2747, 0.2323]], "relaxed_in": "r²SCAN+rVV10", "starting_structure": "a calculated one from the Materials Project"}, "values": {"mean_charges_e": {"Cd": 0.77, "In": 1.13, "Se": -0.76}, "mean_basin_volumes_Å3": {"Cd": 21.9, "In": 21.0, "Se": 34.0}}, "ground_state": {"method": "r²SCAN+rVV10", "program": "our DFT code", "energy_above_hull_meV_per_atom": 0, "magnetic_order": "none"}, "run_times": {"this_property": ["Our DFT code, r²SCAN+rVV10 single point with Bader charges (7 atoms, 200 k-points): 11 s on 4 vCPUs (AMD EPYC)."]}}